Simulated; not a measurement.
{"formula": "CsOs2O6", "space_group": "Fd-3m", "property": "sound speeds, the Debye temperature, and rough estimates of the thermal conductivity", "method": {"name": "Christoffel's equation for sound, starting from the crystal as relaxed in vdW-DF3-opt2", "program": "VASP 6.6.1", "run_in": "vdW-DF3-opt2", "by_quantity": ["Debye temperature, longitudinal speed of sound, transverse speed of sound: vdW-DF3-opt2, from the elastic constants"], "in_general": "The elastic constants, from strained cells in the ground state's own method, give the speeds and the Debye temperature. Cahill's model gives the conductivity of a glass, and Slack's formula a rough one for the crystal, with no scattering calculated and the anharmonicity guessed from Poisson's ratio. In our test on 51 measured crystals, with r²SCAN's elastic constants, Slack's was typically off by a factor of 2.6, either way. The ground state's own program gives the stresses. Our own scripts fit the elastic constants to them, and apply the published formulas."}, "values": {"longitudinal_sound_speed_of_a_polycrystal_in_km/s": 5.79, "shear_sound_speed_of_a_polycrystal_in_km/s": 3.36, "Debye_mean_of_the_sound_speeds_in_km/s": 3.72, "highest_sound_speed_in_any_direction_in_km/s": 5.94, "lowest_sound_speed_in_any_direction_in_km/s": 3.09, "acoustic_impedance_of_a_polycrystal_in_MRayl": 44.4, "Debye_temperature_from_the_elastic_constants_in_K": 453, "least_lattice_thermal_conductivity_at_300_K_by_Cahill's_model_in_W/(m_K)": 1.01, "lattice_thermal_conductivity_at_300_K_by_Slack's_formula_in_W/(m_K)": null}, "structure": {"origin_choice": 2, "cell": {"a": 10.178}, "sites": [["Cs", "8a", 0.125, 0.125, 0.125], ["Os", "16d", 0.5, 0.5, 0.5], ["O", "48f", 0.4355, 0.125, 0.125]], "relaxed_in": "vdW-DF3-opt2", "starting_structure": "a calculated one from the Materials Project"}, "notes_on_the_results": {"notes": ["Sound, from the elastic constants by VASP's vdW-DF3-opt2: in a polycrystal 5.79 km/s lengthwise and 3.36 in shear, from a bulk modulus of 142 GPa, a shear modulus of 86.5 GPa and a density of 7.68 g/cm³. Its acoustic impedance is 44.4 MRayl.", "The three waves' speeds in km/s are 5.58, 3.55 and 3.55 along a. Over all directions they range from 3.09 to 5.94.", "Debye temperature: 453 K, from a mean speed of 3.72 km/s, which is over the single crystal's directions and weights the slowest waves most.", "Cahill's model gives 1.01 W/(m K) at 300 K for the conductivity that its lattice would have as a glass, which is roughly the least that it could have.", "In vdW-DF3-opt2 it is a metal, whose electrons carry and scatter heat, so Slack's estimate is left out."]}, "run_times": {"this_calculation": ["The learned potential PET-OMat, finite-difference Hessian to precondition DFT's relaxation, 2 runs (18 atoms): 9 s each on 4 vCPUs (AMD EPYC).", "VASP, vdW-DF3-opt2 relaxation in a fixed cell for the elastic constants, 2 runs (18 atoms, 8×8×8 k-mesh, 4 steps): 12 to 18 min each on 32 vCPUs (AMD EPYC).", "Together these used 16 vCPU-hours."]}}